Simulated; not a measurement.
{"formula": "BiGaS3", "space_group": "Ama2", "property": "band gap under pressure", "method": {"name": "r²SCAN+rVV10, from cells of slightly less and more volume with the shape and atoms relaxed, at 0 K", "program": "dft", "known_error": "In our tests of r²SCAN on nine mostly stiff crystals without moments, the gap's dE/d ln V was on average 1.0 eV from the measured one and its dE/dP 7 meV per GPa, though a soft crystal's error per GPa can be many times that."}, "notes": ["Its molecules, chains or layers are only weakly bound to one another, so the modulus, and any slope per GPa, is rough.", "The slopes leave out spin–orbit coupling, which can change them.", "The remaining notes are on the crystal's structure and ground state.", "Without spin–orbit coupling, the gap in r²SCAN+rVV10 of a compound of Pb, Bi or Po can be far wider than the real one, as it is in PbTe and Bi₂Te₃.", "With spin–orbit coupling a gap in r²SCAN+rVV10 is usually too narrow, so it needn't be nearer the real one than the gap without."], "caution": "Some of these results are doubtful; see the notes after them.", "values": {"gap_slope_with_pressure_meV_per_GPa": 1.7, "gap_slope_with_log_volume_eV": -0.04, "least_direct_gap_slope_with_log_volume_eV": 2.86, "hydrostatic_bulk_modulus_GPa": 24.1}, "structure": {"cell": {"a": 3.872, "b": 21.377, "c": 6.173}, "sites": [["Bi", "4b", 0.25, 0.1625, 0], ["Ga", "4b", 0.25, 0.3874, 0.0495], ["S", "4b", 0.25, 0.0693, 0.7074], ["S", "4b", 0.25, 0.2904, 0.2044], ["S", "4b", 0.25, 0.4103, 0.6973]], "relaxed_in": "r²SCAN+rVV10", "starting_structure": "a calculated one from the Alexandria database"}, "ground_state": {"method": "r²SCAN+rVV10", "program": "dft", "energy_above_hull_meV_per_atom": 43, "band_gap_eV": 1.97, "band_gap_with_spin_orbit_eV": 1.56, "magnetic_order": "none"}, "notes_on_the_results": {"notes": ["With 2% less and more volume (steps of 0.02 in ln V), and the shape and atoms relaxed, the pressure changes by +0.54 and −0.42 GPa, which is a bulk modulus of 24.1 GPa. Each 1% of volume changes a by 0.11%, b by 0.60% and c by 0.29%.", "The r²SCAN+rVV10 gap changes by +2 meV when squeezed and by 0 meV when stretched, so dE/d ln V is −0.04 eV and dE/dP is 1.7 meV per GPa. The two sides differ, so that slope is rough.", "The least direct gap changes by −56 meV when squeezed and by +58 meV when stretched, so its dE/d ln V is 2.86 eV and its dE/dP is −118.9 meV per GPa.", "In this method a strain lowers the structure's energy, so it is mechanically unstable, and these results are for it with its symmetry kept.", "A slope of under 1 eV in the volume is within the method's error, so even its sign is unsure.", "The remaining notes are on the crystal's structure and ground state.", "Learned potentials relaxed some other structures of this formula and put them higher, and DFT didn't calculate them, so one may still be lower."]}, "run_times": {"this_property": ["r²SCAN+rVV10 relaxation in a fixed cell, 6 runs (10 atoms, 144 k-points): from 16 s (4 steps) to 32 s (8 steps) on 16 vCPUs (AMD EPYC), summing to 2.2 min.", "r²SCAN+rVV10 single point with band energies, 3 runs (10 atoms, 40 k-points, bands at 40 k-points): 19 to 21 s each on 4 vCPUs (AMD EPYC), summing to 60 s.", "Together these used 39 vCPU-minutes."]}}